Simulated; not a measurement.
{"title": "Selective deposition: binding and first reactions of SiMe₂Cl₂ [dichlorodimethylsilane] on amorphous SiO₂ with 4.1 OH per nm²", "notation": "A star marks what is bound to the surface. Me is methyl.", "series": [{"series": "Selective deposition: SiMe₂Cl₂ [dichlorodimethylsilane] on each surface", "what_changes": "the surface"}, {"series": "Selective deposition: each inhibitor on amorphous SiO₂ with 4.1 OH per nm²", "what_changes": "the inhibitor"}], "method": {"slab": "The slab was cut from a glass that the learned potential PET-MAD-S 1.6 quenched from the melt, and that r²SCAN+rVV10 relaxed to zero stress. Its lower part is held, and the cut bonds there are capped with H or OH. That potential chose which silanols to condense, and annealed the top, and r²SCAN+rVV10 then chose among several forms. For this record DFT relaxed all but the 34 held atoms of the slab's 101 (Si₂₉H₁₂O₆₀), in a periodic cell of 12.05 by 12.04 Å at 91° (1.45 nm²) that is 30 Å high.", "dft": "Plane-wave PAW DFT, with a cutoff of 540 eV (around which the plane waves fade out), the Γ point alone, Gaussian smearing of 0.01 eV and a dipole correction. Each gas is one molecule in a box, at the same cutoff. Structures were converged on r²SCAN+rVV10's own forces, to 0.03 eV/Å unless a doubt says otherwise, by our optimiser, in which a learned potential only chooses the next point. Each energy is then a single point with a search for lower electronic states, magnetic ones included. The values in HSE06-D3(BJ), optB88-vdW, rev-vdW-DF2 and ωB97M-V are such single points on r²SCAN+rVV10's structures, and not those methods' own minima or saddles.", "search_for_poses": "Poses of the whole molecule were proposed by the learned potential PET-MAD-S 1.6.0 and another learned potential, from 240 starts and by brief heating. DFT relaxed 6 of the lowest. The bound state is the lowest that stayed whole, of those and of the reactions' own starts, and a lower one may exist.", "search_for_reactions": "The sorts of reaction were chosen by rule, from the molecule's groups and the face's sites. Each was searched with the potential PET-MAD (PET-MAD-S 1.6, learned from r²SCAN without spin), with D3(BJ) added, from many docked starts at a few sites of each kind and from the lowest poses, by climbing from half-made bonds and by driving them. A second search with a learned potential proposed further paths. DFT followed the likeliest paths of the likeliest sorts, going by their tops and by how firmly their products are held. A product is its own path's, and a lower one may lie at another site. A saddle has a negative curvature in DFT, and was followed down on both sides. No barrier was searched for between the gas, the bound state and a path's own start. A lower path, or another reaction altogether, may exist.", "warnings": "The optimiser's points go through the program's interface for dynamics, which can warn of a trajectory's energy whenever the search jumps to an unrelated structure. A real change of electronic state at a given structure shows against its single point, and is then listed as a doubt.", "states": "All of these are r²SCAN+rVV10's, unless a key names another method. An atom's number is its place in the cell, and a bonded neighbour is any atom within about 1.3 times the sum of the covalent radii, which at a saddle can be a mere contact. Energies count from the surface before the step, with any arriving gas far away. An imaginary wavenumber is from DFT's curvature along a direction that the optimiser's model gave, so its size is a lower limit. A slab's gap and edges are those of the whole thin slab at its k-points, surface states and underside included, so they aren't the material's own. Where a molecule has no bound empty level, its LUMO is a state of its box. The dipole is the whole cell's, and is positive where its positive end is on top. Lists of vibrations hold the other atoms still, and so can give a smaller imaginary one. Positions are those of the molecule and the atoms that hold it, with the vacuum along +z."}, "known_errors": ["This method's transition states missed our check against measurements: r²SCAN+rVV10 put 18 of 19, mostly of small molecules on silicon and metals, lower against the gas than experiments do, and was off by 0.38 eV on average (76% of their mean size, or 3.7 decades in a rate at 250 °C), and rev-vdW-DF2 by 0.30 eV (59%). A second check judged r²SCAN+rVV10's mean errors by pass marks that we fixed beforehand. Its measurements are mostly of small molecules, and its desorptions mostly of weakly bound ones, near 200 K. The 55 free-energy barriers to desorption from metals were 22% off, mostly too high, which passes, but is no better than guessing one value for all (rev-vdW-DF2 was 30% off, mostly too low, and misses). Without Au and Ag r²SCAN+rVV10's error is 32%, which would miss. The 31 on bare oxides and graphite were 18% off, which passes (rev-vdW-DF2 was 29% off, and misses). The 20 prefactors of desorption were 1.5 decades off, mostly too high, which only just passes, but is no better than guessing one value for all. The 16 free-energy barriers to a first reaction on metals were 26% off, mostly too low, which misses (rev-vdW-DF2 was 26% off, mostly too low, and misses). The 14 free-energy barriers to a layer's decomposition on metals were 51% off, mostly too high, which misses, and is no better than guessing one value for all (rev-vdW-DF2 was 50% off, and misses). The worst was four times too high, in a perfect layer that left its fragments no free site, and 3 more layers gave no value. The 10 chances that a precursor reacts at a collision were 4.2 decades off, too high in 8, which misses, and is no better than guessing one value for all (rev-vdW-DF2 was 4.0 decades off, too high in 8, and misses). About half of those references are our estimates from the dose that saturates a face, whereas the calculation is for its best site. The 12 chances that H₂ or CH₄ reacts at a collision with a metal were 1.6 decades off, too high in 12, which passes (rev-vdW-DF2 was 1.0 decades off, too high in 10, and passes). The 43 full layers' densities were 27% off, which misses. On metals the outcome was right for 42 of 43 molecules that react on heating, and 18 of 27 that leave whole, which misses. Another 5 of its slowest cases hadn't ended. No rate was checked for a precursor of Mo, Ru or Hf, on a native oxide, or for any precursor on a layer.", "In r²SCAN+rVV10, 39 bound states moved by 0.02 eV on average (1% of the binding), and by 0.2 eV at most. The tops of 34 fastest reactions moved by 0.11 eV (11% of the barrier): four were lower by 0.1 to 0.5 eV, and three were higher, the worst by 0.8 and 1.2 eV. Once a slower reaction's top fell by 0.5 eV, which made it the fastest. Both searches share their potentials and their rules for sites, so they can miss the same path.", "Outside the rates, energies are electronic ones, extrapolated to no smearing, with no zero-point, thermal or entropy terms and no spin–orbit coupling. They hold for this slab and coverage, and the slab's size wasn't varied for this case.", "The face is one ideal slab, without steps, defects or impurities other than any that its description names, and it carries one such molecule in each cell.", "These are calculated steps on ideal slabs, and no forecast of whether or where a film grows, even where the methods agree. A rule that we built on such steps called 22 of 50 published cases of selective deposition rightly (44%), where always saying “no selectivity” gets 25.", "The SiO₂ slab isn't in its lowest form. The values here count from the slab as it was prepared, unless they say otherwise."], "doubts": ["This is one patch of 1.5 nm² of one glass, whose sites differ from each other and from other patches'. It has strained small rings, and hollows about 5 Å deep."], "binding": {"value": {"quantity": "adsorption energy, which is negative where it binds. With its sign turned it's the barrier to desorption, if none lies in the way of adsorption", "eV": {"r²SCAN+rVV10": -0.78, "HSE06-D3(BJ)": -0.93, "optB88-vdW": -0.99, "rev-vdW-DF2": -0.75, "ωB97M-V": -0.82}, "agreement": "The slab's 5 methods with dispersion agree on the sign, and span 0.24 eV, or 31% of r²SCAN+rVV10's value."}, "relaxed_poses_above_the_lowest_in_r²SCAN+rVV10_eV": "0.00, 0.00, 0.01, 0.01, 0.21, 0.28. These are the relaxations' own energies, before any search for a lower magnetic state.", "held_by": "1 hydrogen bond between its Cl and the face's H", "shortest_distances_Å": {"its Cl to the face's H": 2.38}, "states": {"the surface alone": {"bonded_neighbours_Å": {"H93": "O92 0.96", "H101": "O100 0.96"}, "bader_charges_e": {"H93": 0.61, "H101": 0.62}, "gap_eV": {"r²SCAN+rVV10": 6.22, "HSE06-D3(BJ)": 7.34}, "band_edges_from_the_vacuum_eV": {"r²SCAN+rVV10": {"highest_filled": -8.15, "lowest_empty": -1.93}, "HSE06-D3(BJ)": {"highest_filled": -9.09, "lowest_empty": -1.75}}, "dipole_e_Å": -0.49}, "the free molecule": {"bonded_neighbours_Å": {"Cl111": "Si102 2.06", "Cl112": "Si102 2.06"}, "bader_charges_e": {"Cl111": -0.79, "Cl112": -0.79}, "homo_lumo_gap_eV": {"r²SCAN+rVV10": 7.33, "HSE06-D3(BJ)": 7.61}}, "the bound molecule": {"bonded_neighbours_Å": {"H93": "O92 0.96", "H101": "O100 0.97", "Cl111": "Si102 2.07", "Cl112": "Si102 2.09"}, "bader_charges_e": {"H93": 0.61, "H101": 0.63, "Cl111": -0.79, "Cl112": -0.79, "sum over the atoms from the gas": 0.03}, "gap_eV": {"r²SCAN+rVV10": 6.03, "HSE06-D3(BJ)": 6.87}, "dipole_e_Å": -0.45}}, "vibrations": {"method": "r²SCAN+rVV10, harmonic, with imaginary wavenumbers written as negative", "moving_atoms": "C2H6Cl2Si", "zero_point_energy_less_the_reactants_eV": 0.01, "wavenumbers_per_cm": [3131, 3128, 3115, 3103, 3029, 3021, 1444, 1440, 1431, 1428, 1282, 1277, 857, 825, 817, 751, 704, 693, 508, 449, 238, 229, 218, 175, 172, 163, 154, 77, 66, 49, 33, 26, 23]}, "positions_Å": "O92 11.31 0.73 15.75; H93 11.62 1.57 16.08; O100 11.15 5.35 15.85; H101 11.98 5.11 16.29; Si102 15.43 3.98 16.28; C103 16.49 4.71 14.96; H104 17.15 5.46 15.40; H105 17.11 3.94 14.49; H106 15.89 5.19 14.18; C107 16.32 3.21 17.69; H108 16.96 2.40 17.33; H109 15.62 2.81 18.42; H110 16.96 3.95 18.18; Cl111 14.12 2.59 15.48; Cl112 14.21 5.50 17.03"}, "reactions": [{"sort": "exchange of its Cl with the face's O–H", "equation": "O–H* + SiMe₂Cl₂ → O–SiMe₂Cl* + HCl", "reacting_bonds": {"where_the_path's_search_began": "at an OH bonded to one Si, with that group's own hydrogen", "bonds_to_form": ["H101–Cl112", "Si102–O100"], "bonds_to_break": ["O100–H101", "Si102–Cl112"]}, "outcome": "One saddle was found on the path. The product has a lower form, which DFT relaxed from another start, and the way to it wasn't calculated.", "clusters": "A value “on a cluster” is the slab's in ωB97M-V, plus the named method's less ωB97M-V's on C2H10Cl2OSi2, which is cut from each structure around the reacting atoms, with H on its 3 cut bonds. A gas is its own cluster. Those runs are the DFT code's, all-electron and scalar-relativistic, with the functionals in x2c-TZVPPall with added diffuse functions, and with no counterpoise correction. CCSD(T) is on restricted Hartree–Fock orbitals, with a frozen core and frozen natural orbitals, in x2c-TZVPPall, and MP2 adds the step to x2c-QZVPPall with diffuse functions, without extrapolating. Whatever the cluster leaves out, such as most of a molecule's binding by dispersion, stays the hybrid's. As a test of the cut, the change from r²SCAN+rVV10 to ωB97M-V in the barrier differs by 0.04 eV between cluster and slab, or 5% of that value.", "reference": "Its energies count from another form of the surface, 0.02 eV below the prepared one in r²SCAN+rVV10, unlike the binding's. A barrier from the bound molecule, and the rates, take each state from its own form of the surface, and the plain difference of the two states' energies is 0.02 eV smaller.", "values": [{"quantity": "barrier, from the bound molecule to the highest saddle", "eV": {"r²SCAN+rVV10": 0.99, "HSE06-D3(BJ)": 1.15, "optB88-vdW": 1.14, "rev-vdW-DF2": 1.04, "ωB97M-V": 1.06}, "agreement": "The slab's 5 methods with dispersion span 0.16 eV, or 16% of r²SCAN+rVV10's value."}, {"quantity": "energy of the highest saddle, from the reactants apart", "eV": {"r²SCAN+rVV10": 0.21, "CCSD(T) on a cluster": 0.3, "HSE06-D3(BJ)": 0.22, "optB88-vdW": 0.15, "rev-vdW-DF2": 0.29, "ωB97M-V": 0.23}, "agreement": "The slab's 5 methods with dispersion agree on the sign, and span 0.14 eV, or 67% of r²SCAN+rVV10's value."}, {"quantity": "reaction energy with all the products on the surface, from the reactants apart", "eV": {"r²SCAN+rVV10": -0.63, "CCSD(T) on a cluster": -0.69, "HSE06-D3(BJ)": -0.69, "optB88-vdW": -0.81, "rev-vdW-DF2": -0.58, "ωB97M-V": -0.66}, "agreement": "The slab's 5 methods with dispersion agree on the sign, and span 0.23 eV, or 37% of r²SCAN+rVV10's value."}, {"quantity": "reaction energy with the by-product in the gas, from the reactants apart", "eV": {"r²SCAN+rVV10": -0.33, "CCSD(T) on a cluster": -0.45, "HSE06-D3(BJ)": -0.42, "optB88-vdW": -0.49, "rev-vdW-DF2": -0.32, "ωB97M-V": -0.4}, "agreement": "The slab's 5 methods with dispersion agree on the sign, and span 0.17 eV, or 52% of r²SCAN+rVV10's value."}, {"quantity": "the same, with the product in its settled form", "eV": {"r²SCAN+rVV10": -0.48, "HSE06-D3(BJ)": -0.54, "optB88-vdW": -0.59, "rev-vdW-DF2": -0.44, "ωB97M-V": -0.52}, "agreement": "The slab's 5 methods with dispersion agree on the sign, and span 0.15 eV, or 31% of r²SCAN+rVV10's value."}, {"quantity": "desorption energy of the by-product, which includes the surface's relaxation afterwards, with no barrier searched for", "eV": {"r²SCAN+rVV10": 0.3, "CCSD(T) on a cluster": 0.25, "HSE06-D3(BJ)": 0.27, "optB88-vdW": 0.31, "rev-vdW-DF2": 0.25, "ωB97M-V": 0.26}, "agreement": "The slab's 5 methods with dispersion agree on the sign, and span 0.06 eV, or 20% of r²SCAN+rVV10's value."}], "states": [{"state": "the path's start", "is": "a minimum", "energy_eV": -0.48, "lengths_Å": {"H101–Cl112": 3.53, "Si102–O100": 3.83, "O100–H101": 0.97, "Si102–Cl112": 2.08}, "bonded_neighbours_Å": {"O100": "H101 0.97, Si79 1.62", "H101": "O100 0.97", "Si102": "C103 1.84, C107 1.85, Cl111 2.06, Cl112 2.08", "Cl112": "Si102 2.08"}, "bader_charges_e": {"O100": -1.47, "H101": 0.64, "Si102": 2.96, "Cl112": -0.79, "sum over the atoms from the gas": 0.03}, "gap_eV": {"r²SCAN+rVV10": 6.01, "HSE06-D3(BJ)": 6.82}, "dipole_e_Å": -0.16}, {"state": "the saddle", "is": "a saddle", "energy_eV": 0.21, "lengths_Å": {"H101–Cl112": 2.37, "Si102–O100": 2.0, "O100–H101": 1.0, "Si102–Cl112": 2.3}, "angles_deg": {"O100–H101–Cl112": 100, "Si102–Cl112–H101": 66, "H101–O100–Si102": 113, "Cl112–Si102–O100": 79}, "imaginary_wavenumber_per_cm": 48, "bonded_neighbours_Å": {"O100": "H101 1.00, Si79 1.68, Si102 2.00", "H101": "O100 1.00", "Si102": "C103 1.85, C107 1.88, O100 2.00, Cl111 2.14, Cl112 2.30", "Cl112": "Si102 2.30"}, "bader_charges_e": {"O100": -1.54, "H101": 0.67, "Si102": 2.94, "Cl112": -0.77}, "gap_eV": {"r²SCAN+rVV10": 5.38, "HSE06-D3(BJ)": 6.19}, "dipole_e_Å": -0.41}, {"state": "the path's end", "is": "a minimum", "energy_eV": -0.63, "lengths_Å": {"H101–Cl112": 1.3, "Si102–O100": 1.66, "O100–H101": 1.92, "Si102–Cl112": 3.87}, "bonded_neighbours_Å": {"O100": "Si79 1.63, Si102 1.66", "H101": "Cl112 1.30", "Si102": "O100 1.66, C107 1.84, C103 1.84, Cl111 2.07", "Cl112": "H101 1.30"}, "bader_charges_e": {"O100": -1.68, "H101": 0.36, "Si102": 3.06, "Cl112": -0.35}, "gap_eV": {"r²SCAN+rVV10": 5.96, "HSE06-D3(BJ)": 6.83}, "dipole_e_Å": -0.4}, {"state": "the surface after the step", "is": "a minimum", "lengths_Å": {"Si102–O100": 1.64}, "bonded_neighbours_Å": {"O100": "Si79 1.61, Si102 1.64", "Si102": "O100 1.64, C107 1.84, C103 1.85, Cl111 2.08"}, "bader_charges_e": {"O100": -1.69, "Si102": 3.07}, "gap_eV": {"r²SCAN+rVV10": 5.83, "HSE06-D3(BJ)": 6.68}, "band_edges_from_the_vacuum_eV": {"r²SCAN+rVV10": {"highest_filled": -7.57, "lowest_empty": -1.74}, "HSE06-D3(BJ)": {"highest_filled": -8.21, "lowest_empty": -1.53}}, "dipole_e_Å": -0.33}, {"state": "the leaving gas", "is": "a molecule of HCl", "lengths_Å": {"H101–Cl112": 1.28}, "bonded_neighbours_Å": {"H101": "Cl112 1.28", "Cl112": "H101 1.28"}, "bader_charges_e": {"H101": 0.29, "Cl112": -0.29}, "homo_lumo_gap_eV": {"r²SCAN+rVV10": 7.77, "HSE06-D3(BJ)": 8.29}}, {"state": "the settled product", "bonded_neighbours_Å": {"O100": "Si79 1.62, Si102 1.65", "Si102": "O100 1.65, C107 1.84, C103 1.84, Cl111 2.09"}, "bader_charges_e": {"O100": -1.69, "Si102": 3.06}, "gap_eV": {"r²SCAN+rVV10": 6.27, "HSE06-D3(BJ)": 7.18}, "dipole_e_Å": -0.4}], "vibrations_at_its_top": {"method": "r²SCAN+rVV10, harmonic, with imaginary wavenumbers written as negative", "moving_atoms": "C2H8Cl2O2Si", "zero_point_energy_less_the_reactants_eV": 0.03, "wavenumbers_per_cm": [3387, 3130, 3121, 3115, 3108, 3033, 3032, 3021, 1459, 1450, 1449, 1443, 1308, 1283, 1270, 1003, 862, 851, 822, 801, 790, 776, 710, 706, 674, 651, 480, 431, 334, 320, 313, 293, 249, 229, 228, 211, 203, 158, 128, 97, 77, 66, 56, 43, -43]}, "positions_Å": {"the saddle": "Si79 11.24 6.58 14.86; O100 11.10 5.30 15.93; H101 10.13 5.03 16.01; Si102 12.28 4.37 17.25; C103 12.21 5.70 18.53; H104 11.39 5.54 19.23; H105 13.15 5.69 19.10; H106 12.11 6.69 18.09; C107 13.21 2.85 17.83; H108 13.24 2.08 17.06; H109 12.75 2.43 18.73; H110 14.24 3.14 18.04; Cl111 13.81 4.92 15.85; Cl112 10.32 3.21 17.52", "the surface after the step": "Si79 11.45 6.19 14.87; O100 12.23 5.01 15.64; Si102 13.46 4.41 16.53; C103 12.87 4.15 18.26; H104 12.05 3.44 18.29; H105 13.67 3.77 18.89; H106 12.52 5.09 18.69; C107 14.14 2.90 15.71; H108 14.53 3.14 14.73; H109 13.35 2.14 15.60; H110 14.94 2.47 16.31; Cl111 14.97 5.84 16.59"}}], "rates": {"about": "Rates are by transition-state theory, from each named method's energies on r²SCAN+rVV10's structures, with a value for each temperature. The spread is the range of the methods' logarithms. rev-vdW-DF2 and optB88-vdW are close kin, so their agreement shows little. Gases are ideal, with their translation, rigid rotation, symmetry number and spin. Calculated vibrations are r²SCAN+rVV10's harmonic ones, of the whole molecule and of the surface's light atoms that it engages. A small imaginary one counts as real, and any under 50 cm⁻¹ is raised to that. Every site is taken to cover 0.2 nm², to match the calculated one, to ignore its neighbours and to trap each molecule that strikes it while it's empty. Desorption follows from that by detailed balance. “At once” marks a constant over kT/h, about 10¹³ s⁻¹, where this theory fails and no spread is given. A reaction's rate is how fast an unreacted site is converted for good, if that were its only reaction. A product can fall back until its by-product leaves, or until a further step uses it up, which is assumed to take a second. Only the time that a site spends unreacted is counted, so a rate can exceed that step's. The rate includes the wait for a molecule, so it can't exceed the collisions, and methods that all reach that limit may still differ on the barrier. Tunnelling, other conformers and a weakly bound molecule's free gliding are left out, so the spread isn't the whole error. These are single steps on an ideal face, and not rates of growth.", "celsius": [150, 250, 350, 450], "gas_pressure_Pa": 10, "log10_collisions_with_a_site_per_second": [4.4, 4.3, 4.3, 4.2], "the_whole_molecule": {"vibrations": "calculated", "entropy_of_adsorption_J_per_mol_K_at_250_C_and_1_bar": -157, "desorption": {"log10_prefactor_per_second_at_250_C": 16.3, "arrhenius_activation_energy_eV_at_250_C": {"r²SCAN+rVV10": 0.67, "rev-vdW-DF2": 0.64, "optB88-vdW": 0.88, "HSE06-D3(BJ)": 0.82, "ωB97M-V": 0.71}, "log10_rate_constant_per_second": {"r²SCAN+rVV10": [8.3, 9.8, 10.9, 11.6], "rev-vdW-DF2": [8.7, 10.1, 11.1, 11.8], "optB88-vdW": [5.8, 7.8, 9.2, 10.1], "HSE06-D3(BJ)": [6.5, 8.4, 9.6, 10.5], "ωB97M-V": [7.8, 9.4, 10.5, 11.3], "spread": [2.9, 2.3, 1.9, 1.7]}}, "log10_share_of_sites_taken_if_it_did_not_react": {"r²SCAN+rVV10": [-3.9, -5.5, -6.6, -7.3], "rev-vdW-DF2": [-4.3, -5.8, -6.8, -7.6], "optB88-vdW": [-1.5, -3.5, -4.9, -5.9], "HSE06-D3(BJ)": [-2.1, -4.1, -5.4, -6.3], "ωB97M-V": [-3.4, -5.1, -6.2, -7.0], "spread": [2.8, 2.3, 1.9, 1.7]}}, "reactions": [{"equation": "O–H* + SiMe₂Cl₂ → O–SiMe₂Cl* + HCl", "vibrations": "calculated", "over_its_transition_state_from_the_bound_molecule": {"log10_prefactor_per_second_at_250_C": 11.2, "arrhenius_activation_energy_eV_at_250_C": {"r²SCAN+rVV10": 0.98, "rev-vdW-DF2": 1.02, "optB88-vdW": 1.12, "HSE06-D3(BJ)": 1.14, "ωB97M-V": 1.04}, "log10_rate_constant_per_second": {"r²SCAN+rVV10": [-0.4, 1.8, 3.3, 4.4], "rev-vdW-DF2": [-1.0, 1.4, 2.9, 4.1], "optB88-vdW": [-2.2, 0.4, 2.1, 3.4], "HSE06-D3(BJ)": [-2.3, 0.3, 2.0, 3.3], "ωB97M-V": [-1.2, 1.2, 2.8, 3.9], "spread": [1.9, 1.5, 1.3, 1.1]}}, "log10_reverse_rate_constant_per_second": {"r²SCAN+rVV10": [0.6, 2.7, 4.0, 5.0], "rev-vdW-DF2": [0.3, 2.4, 3.8, 4.8], "optB88-vdW": [-0.8, 1.5, 3.1, 4.2], "HSE06-D3(BJ)": [-0.2, 2.0, 3.5, 4.5], "ωB97M-V": [0.0, 2.2, 3.6, 4.7], "spread": [1.4, 1.2, 0.9, 0.8]}, "desorption_of_its_by_product": {"log10_rate_constant_per_second": {"r²SCAN+rVV10": [12.7, "at once", "at once", "at once"], "rev-vdW-DF2": ["at once", "at once", "at once", "at once"], "optB88-vdW": [12.5, 13.0, "at once", "at once"], "HSE06-D3(BJ)": ["at once", "at once", "at once", "at once"], "ωB97M-V": ["at once", "at once", "at once", "at once"]}}, "log10_chance_that_a_colliding_molecule_reacts_before_it_leaves": {"r²SCAN+rVV10": [-8.7, -8.0, -7.5, -7.2], "rev-vdW-DF2": [-9.6, -8.8, -8.2, -7.7], "optB88-vdW": [-8.0, -7.5, -7.1, -6.8], "HSE06-D3(BJ)": [-8.8, -8.1, -7.6, -7.2], "ωB97M-V": [-9.0, -8.2, -7.7, -7.3], "spread": [1.6, 1.3, 1.1, 0.9]}, "log10_rate_per_site_per_second": {"r²SCAN+rVV10": [-4.4, -3.7, -3.3, -2.9], "rev-vdW-DF2": [-5.3, -4.5, -3.9, -3.5], "optB88-vdW": [-3.7, -3.1, -2.8, -2.5], "HSE06-D3(BJ)": [-4.5, -3.8, -3.3, -3.0], "ωB97M-V": [-4.6, -3.9, -3.4, -3.1], "spread": [1.6, 1.4, 1.1, 1.0]}}]}, "run_times": ["placing of the adsorbate's starts, by geometry alone: 3 s on 4 vCPUs (AMD EPYC).", "relaxations with a learned potential, and not DFT, 2 runs (112 atoms): 3 to 58 s each on one shared H100.", "anneals by molecular dynamics, and relaxations with a learned potential, and not DFT, 2 runs (110 to 112 atoms): 41 to 60 s each on one shared H100.", "search for poses with the learned potential PET-MAD-S 1.6.0 and D3 (112 atoms): 916 s on 16 vCPUs (Intel Xeon).", "r²SCAN+rVV10 relaxation, with the learned potential PET-MAD choosing the steps, 12 runs (101 to 112 atoms): 36 to 705 s each on 16 vCPUs (AMD EPYC, Intel Xeon).", "r²SCAN+rVV10 single point, with a search for lower electronic states, 10 runs (101 to 112 atoms): 43 to 201 s each on 16 vCPUs (AMD EPYC, Intel Xeon).", "r²SCAN+rVV10 relaxation of a molecule in the DFT code, with the learned potential PET-MAD choosing the steps, 2 runs (2 to 11 atoms): 36 to 82 s each on 8 vCPUs (Intel Xeon).", "r²SCAN+rVV10 single point of a molecule in the DFT code, with a search for lower electronic states, 2 runs (2 to 11 atoms): 45 to 90 s each on 8 vCPUs (Intel Xeon).", "search for the step's paths with the learned potential PET-MAD and D3(BJ) (112 atoms): 4,984 s on 16 vCPUs (AMD EPYC).", "first guesses at the step's saddles with the learned potential PET-MAD and D3(BJ) (112 atoms): 295 s on 16 vCPUs (Intel Xeon).", "searches for saddles and their ends with a learned potential, and not DFT, 3 runs (112 atoms): 72 to 365 s each on one shared H100.", "turning groups about their bonds, with no energies: 3 s on 4 vCPUs (AMD EPYC).", "checks of the proposed structures with the learned potential PET-MAD and D3(BJ) (112 atoms): 131 s on 8 vCPUs (Intel Xeon).", "r²SCAN+rVV10 search for saddles and their ends in the DFT code, with the learned potential PET-MAD choosing the steps (112 atoms): 814 s on 32 vCPUs (AMD EPYC).", "rev-vdW-DF2 single point of a molecule in the DFT code, with a search for lower electronic states, 2 runs (2 to 11 atoms): 15 to 21 s each on 8 vCPUs (AMD EPYC).", "optB88-vdW single point of a molecule in the DFT code, with a search for lower electronic states, 2 runs (2 to 11 atoms): 15 to 23 s each on 8 vCPUs (AMD EPYC).", "HSE06-D3(BJ) single point of a molecule in the DFT code, with a search for lower electronic states, 2 runs (2 to 11 atoms): 30 to 31 s each on 8 vCPUs (AMD EPYC, Intel Xeon).", "ωB97M-V single point of a molecule in the DFT code, with a search for lower electronic states, 2 runs (2 to 11 atoms): 35 to 105 s each on 8 vCPUs (AMD EPYC).", "rev-vdW-DF2 single point, with a search for lower electronic states, 4 runs (101 to 112 atoms): 30 to 111 s each on 16 vCPUs (AMD EPYC, Intel Xeon).", "optB88-vdW single point, with a search for lower electronic states, 4 runs (101 to 112 atoms): 28 to 90 s each on 16 vCPUs (AMD EPYC, Intel Xeon).", "HSE06-D3(BJ) single point, with a search for lower electronic states, 3 runs (101 to 112 atoms): 131 to 174 s each on 16 vCPUs (AMD EPYC).", "ωB97M-V single point, with a search for lower electronic states, 3 runs (101 to 112 atoms): 331 to 1,021 s each on 16 vCPUs (AMD EPYC, Intel Xeon).", "rev-vdW-DF2 single points on 4 structures in the DFT code, with a search for lower electronic states (112 atoms): 155 s on 16 vCPUs (AMD EPYC).", "optB88-vdW single points on 4 structures in the DFT code, with a search for lower electronic states (112 atoms): 193 s on 16 vCPUs (AMD EPYC).", "HSE06-D3(BJ) single points on 4 structures in the DFT code, with a search for lower electronic states (112 atoms): 1,582 s on 16 vCPUs (Intel Xeon).", "ωB97M-V single points on 4 structures in the DFT code, with a search for lower electronic states (112 atoms): 6,454 s on 16 vCPUs (Intel Xeon).", "r²SCAN+rVV10 force constants by finite differences in the DFT code, 7 runs (101 to 112 atoms): 293 to 2,453 s each on 16 vCPUs (AMD EPYC, Intel Xeon).", "r²SCAN+rVV10 force constants by finite differences in the DFT code, 2 runs (2 to 11 atoms): 74 to 346 s each on 8 vCPUs (AMD EPYC, Intel Xeon).", "HSE06-D3(BJ) single point, with a search for lower electronic states (101 atoms): 16 s on one H200.", "ωB97M-V single point, with a search for lower electronic states (101 atoms): 32 s on one H200.", "single points of a molecule or a capped cluster in HSE06-D3(BJ), ωB97M-V, r²SCAN+rVV10, in a triple-zeta basis, in the DFT code, 7 runs (2 to 17 atoms): 8 to 26 s each on 8 vCPUs (Intel Xeon).", "CCSD(T) of a molecule or a capped cluster in a triple-zeta basis, with MP2 in a quadruple-zeta one, in the DFT code, 3 runs (2 to 11 atoms): 8 to 155 s each on 8 vCPUs (Intel Xeon).", "CCSD(T) of a molecule or a capped cluster in a triple-zeta basis, with MP2 in a quadruple-zeta one, in the DFT code, 4 runs (15 to 17 atoms): 34 to 114 s each on 16 vCPUs (AMD EPYC, Intel Xeon)."]}